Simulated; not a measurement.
{"formula": "Na2MgZnF6", "space_group": "P2_1/c", "property": "orbital make-up of the electronic states", "method": {"name": "r²SCAN, with Löwdin's projections of the states", "program": "our DFT code", "known_error": "In our tests on 61 crystals, our DFT code and VASP agreed within 0.05 eV on a centre and 1 point on a share nine times in ten, but another choice of orbitals often changes a share by 10 to 60% of itself, and typically moves a centre by 0.1 eV, or by 0.3 for an early metal's d and 0.7 for a metal's p."}, "notes": ["Our DFT code projects the states on free atoms' orbitals, made orthogonal by Löwdin's method, and our own script averages over energy, so counts and shares are approximate.", "A shell's centre is the mean energy of the middle 80% of its filled states, over all its element's atoms, and its marks are the means around their 10% and 90% points. Its count includes its share of the bonds, so a formally empty shell has one too.", "What a shell has below the lowest energy that is counted, as in the 2s bands of N, O and F, is left out, so its count can be short.", "In our tests against measurement (in arXiv:1505.05245 and arXiv:2007.11150), r²SCAN put the d states of Zn and Cd 1.6 to 3.2 eV too high.", "Energies are from the valence-band top, and states are counted down to −12 eV, or −17 for Zn 3d. A shell may have gaps between its marks, so its centre is a mean and needn't be a level. Weight in a distant band can pull a mark far out, and the centre too.", "The shares of the highest filled and the lowest empty state are means over any states that are degenerate with them. Those within 0.3 eV can differ, since a flatter band nearby can outweigh that state.", "The remaining notes are on the crystal's structure and ground state.", "The gap of a halide in r²SCAN is typically 25 to 35% too narrow, by our tests."], "caution": "Some of these results are doubtful; see the notes after them.", "structure": {"cell": {"a": 5.342, "b": 5.535, "c": 9.342, "beta": 124.8}, "sites": [["Na", "4e", 0.2663, 0.0571, 0.7501], ["Mg", "2a", 0, 0, 0], ["Zn", "2d", 0.5, 0, 0.5], ["F", "4e", 0.1443, 0.0355, 0.2469], ["F", "4e", 0.2492, 0.7049, 0.0543], ["F", "4e", 0.3516, 0.1988, 0.053]], "relaxed_in": "r²SCAN", "starting_structure": "a calculated one from the Alexandria database"}, "values": {"filled_shells": {"Zn 3d": {"electrons_per_atom": 10.0, "centre_eV": -2.36, "lower_mark_eV": -3.9, "upper_mark_eV": -0.2}, "F 2p": {"electrons_per_atom": 5.8, "centre_eV": -1.99, "lower_mark_eV": -3.8, "upper_mark_eV": -0.7}}, "shares_within_0.3_eV_of_the_valence_band_top_percent": {"F 2p": 58, "Zn 3d": 41, "the rest": 1}, "shares_within_0.3_eV_of_the_conduction_band_bottom_percent": {"F 2p": 4, "the rest": 96}, "shares_of_the_highest_filled_state_percent": {"F 2p": 58, "Zn 3d": 41, "the rest": 1}, "shares_of_the_lowest_empty_state_percent": {"F 2p": 2, "the rest": 98}}, "ground_state": {"method": "r²SCAN", "program": "our DFT code", "energy_above_hull_meV_per_atom": 2, "magnetic_order": "none"}, "notes_on_the_results": {"notes": ["The rest of the states lies in shells that aren't named, such as most elements' outer s, or in no orbital, as between the atoms. At the conduction-band bottom it is so large that the named shells are a poor description. Most metals' empty p shells aren't projected on, so their neighbours' counts and shares take in part of that weight."]}, "run_times": {"this_property": ["Our DFT code, r²SCAN single point with density of states (20 atoms, 100 k-points, 880-point k-mesh for the density of states): 62 s on 16 vCPUs (Intel Xeon)."]}}